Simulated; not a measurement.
{"what": "The passage of one P atom through monolayer 1H-WSe₂ with no defect.", "series": ["Non-metal atoms through monolayer 1H-WSe₂ with no defect (the atom changes)", "P atoms through openings in monolayer 1H-WSe₂ (the opening changes)", "P atoms through sheets with no defect (the sheet changes)"], "method": "Plane-wave PAW DFT in VASP 6.6.1, with Gaussian smearing of 0.01 eV, and a correction of the energy for the cell's dipole. Structures, and every value that names no other method, are from r²SCAN+rVV10 on Γ alone, at its own lattice constant. Structures, paths and vibrations are on quicker settings (450 eV, coarser grids and softer datasets), and the values under energies are single points at 500 eV. At each minimum and top the next lower total moment was tried too. So was the next higher, if the free guest and the empty sheet have that much, if moments were opposed, or if the gap for turning a spin was under 1.2 eV. Where a low-lying state had two or more unpaired electrons on separate atoms, one start with those opposed was tried as well. The values of HSE06+D3(BJ), rev-vdW-DF2, RPBE+D3(0) are single points at those structures, from r²SCAN+rVV10's lowest spin state and any of another total within 0.4 eV, and not their own minima or saddles. D3 is added by the library dftd3, with no three-body term. Each value under energies includes the change that r²SCAN+rVV10 gave on a shifted 2×2 k-mesh. The periodic cell is neutral, with one guest, and the sheet free-standing, with no substrate or field. Spin is collinear, with no spin–orbit coupling. Energies are static, with no zero-point or thermal terms, except where they say so.", "search": "The learned potential PET-MAD-S 1.6 proposed the structures: it dropped the atom on up to ten spots of each face (or of one, where they're alike) and put it at 16 random places in the sheet, all within 2.5 Å of the cell's middle, and relaxed 8 ways through, of which 2 had their minima relaxed in DFT. The minima and tops given here were then relaxed in r²SCAN+rVV10, with every atom free and the cell fixed, by our own optimiser. A hop's images were roughly relaxed across it, each with a spring to its proposed place, and its saddle was then converged with no spring. A saddle's order was tested only in the guest's own vibrations. The atom was also dropped on any of the usual sites that those lacked in r²SCAN+rVV10 itself, and straight over the potential's best landing if that lay within the sheet and no other drop had reached it. The path is the lowest over all those hops, which may be joined through copies by symmetry. Hops that looked far lower than the highest weren't climbed. No path was tried on which the atom stays behind in place of one of the sheet's, or carries one away, so a lower route may exist.", "lab_check": "This kind missed its only measured barrier: r²SCAN+rVV10 gives 4.2 eV for H through flat graphene, four times the 1.0 eV that one lab infers for it (Sun et al., arXiv:1912.09220), perhaps of another process. H's binding to graphene is within 3% of a value inferred from its lifetime on graphite, and Si's bond in graphene's vacancy within 4% of its imaged length. Six of seven observed sites or moments are right. The exception is H on h-BN, which is seen on B in a thin film, and here rests unbonded. Nothing is checked for the chalcogenides, or for a barrier at a defect.", "known_errors": "The search can miss a lower path or minimum. Two random cases that were searched again, harder and from another seed, gave the same within 1 meV, which is too few to say how often. The cell's size is still untested for atoms. The other functionals are at the main one's lattice constant, so part of their spread is strain. In graphene and h-BN, RPBE gains about 0.8 eV for each Å by which the sheet's bonds lengthen in all, which can be most of a low barrier, and rev-vdW-DF2 a third of that. ", "definitions": "A minimum counts if the guest has pulled none of the sheet's atoms from its place, or else only where no other was found. A landing is the lowest such one that an atom dropped from that side relaxed into, which can lie within the sheet, or any lower one on the paths at over 2.2 Å from the middle on that side, if the way from there has the same top. A barrier is the path's top over that landing, so it leaves out the energy to get away again afterwards. The binding energy is the free atom's and the empty sheet's, less that of the deepest minimum that counts, which needn't lie on the path. A height is over the sheet's middle plane, as that lies about the atom.", "empty_sheet": {"cell": "W27Se54", "lattice_constant_A": 3.304, "faces_are_alike": true, "widest_straight_channel_radius_to_the_nuclei_A": 1.91, "cell_moment_muB": 0, "gap_between_the_cells_levels_at_Γ_eV": {"r²SCAN+rVV10": 1.68, "HSE06+D3(BJ)": 2.03}}, "free_atom_moment_muB": {"r²SCAN+rVV10": 3.0, "HSE06+D3(BJ)": 3.0, "rev-vdW-DF2": 3.0, "RPBE+D3(0)": 3.0}, "outcome": "A trap lies on the path, out of which the atom has to climb about 4.1 eV in r²SCAN+rVV10, more than the barrier from above. In r²SCAN+rVV10 the top lies 1.7 eV over the free atom, so a landed atom leaves the sheet more easily than it passes, unless leaving has as high a barrier, which wasn't calculated.", "energies": {"barrier_from_above_eV": {"r²SCAN+rVV10": 2.04, "HSE06+D3(BJ)": 2.03, "rev-vdW-DF2": 1.93, "RPBE+D3(0)": 1.91}, "binding_energy_eV": {"r²SCAN+rVV10": 0.38, "HSE06+D3(BJ)": 0.52, "rev-vdW-DF2": 0.58, "RPBE+D3(0)": 0.54}, "top_over_the_free_atom_eV": {"r²SCAN+rVV10": 1.67, "HSE06+D3(BJ)": 1.52, "rev-vdW-DF2": 1.35, "RPBE+D3(0)": 1.37}}, "agreement": {"barrier_from_above": "The 4 functionals span 0.13 eV (6% of r²SCAN+rVV10's value), and agree on the sign.", "binding_energy": "The 4 functionals span 0.20 eV (53% of r²SCAN+rVV10's value), and agree on the sign.", "top_over_the_free_atom": "The 4 functionals span 0.32 eV (19% of r²SCAN+rVV10's value), and agree on the sign."}, "the_guest's_vibrations_per_cm": {"about": "Harmonic, and negative where imaginary. The sheet is held still, so the top's lowest, which is taken as the one along the path, can be real. Those under about 100, or 200 for H, are within the noise.", "at_the_landing_from_above": [61, 95, 336], "at_the_top": [218, 441, 558]}, "what_zero_point_energy_would_add_to_the_barrier_eV": 0.03, "landing_from_above": {"height_A": 3.78, "nearest_neighbours_A": {"Se": [2.18]}, "moment_in_the_guest's_paw_sphere_muB": 0.37, "guest_bader_charge_e": 0.02, "largest_move_of_a_sheet_atom_A": 0.06, "cell_moment_muB": {"r²SCAN+rVV10": 1.0, "HSE06+D3(BJ)": 1.0, "rev-vdW-DF2": 1.0, "RPBE+D3(0)": 1.0}, "gap_between_the_cells_levels_at_Γ_eV": {"r²SCAN+rVV10": 0.67, "HSE06+D3(BJ)": 1.19}}, "top_of_the_path": {"height_A": -0.01, "nearest_neighbours_A": {"W": [2.26, 2.26, 2.29], "Se": [2.32, 2.33]}, "moment_in_the_guest's_paw_sphere_muB": 0.04, "guest_bader_charge_e": -0.27, "largest_move_of_a_sheet_atom_A": 0.72, "sheet_bonds_opened": ["Se–W from 2.53 to 3.88 Å", "Se–W from 2.53 to 3.89 Å"], "cell_moment_muB": {"r²SCAN+rVV10": 1.0, "HSE06+D3(BJ)": 1.0, "rev-vdW-DF2": 1.0, "RPBE+D3(0)": 1.0}, "gap_between_the_cells_levels_at_Γ_eV": {"r²SCAN+rVV10": 0.32, "HSE06+D3(BJ)": 0.63}, "energy_of_deforming_the_sheet_alone_eV": 6.9}, "lower_minimum_with_an_atom_of_the_sheet_out_of_its_place": {"under_the_deepest_that_counts_on_the_quicker_settings_eV": 2.15, "height_A": 1.45, "from_the_axis_A": 1.88, "nearest_neighbours_A": {"Se": [2.12], "W": [2.4, 2.43, 2.45]}, "sheet_bonds_opened": ["Se–W from 2.53 to 4.06 Å", "Se–W from 2.53 to 4.09 Å", "Se–W from 2.53 to 4.10 Å"]}, "path": {"about": "From above to below, in r²SCAN+rVV10 on the quicker settings and the coarser mesh. Energies count from the landing from above, and the images' include the smearing's entropy. Images are only roughly relaxed, on springs, and can lie a few per cent over a saddle. Of two humps in a hop that mirror each other only one was climbed.", "steps": [{"minimum_eV": 0.0, "height_A": 3.78, "nearest_neighbours_A": {"Se": [2.18]}}, {"hop": "it gave no reliable top, but its images lie well under the highest hop's", "highest_image_eV": 1.62}, {"minimum_eV": -2.15, "height_A": 1.45, "nearest_neighbours_A": {"Se": [2.12], "W": [2.4, 2.43, 2.45]}}, {"hop": "climbed", "top_eV": 1.96, "images_height_A": [1.45, 1.21, 1.02, 0.84, 0.45, -0.01, -0.23, -0.63, -0.9, -1.06, -1.23, -1.45], "images_eV": [-2.15, -1.47, 0.34, 0.86, 1.38, 1.96, 1.72, 1.07, 0.78, 0.06, -1.55, -2.15], "images_cell_moment_muB": [1.0, 1.0, 1.0, 1.0, 1.0, 1.0, 1.0, 1.0, 1.0, 1.0, 1.0, 1.0]}, {"minimum_eV": -2.15, "height_A": -1.45, "nearest_neighbours_A": {"Se": [2.12], "W": [2.4, 2.43, 2.45]}}, {"hop": "climbed", "top_eV": 1.43, "images_height_A": [-1.45, -1.51, -1.69, -1.83, -2.11, -2.27, -2.42, -2.65, -2.9, -3.23, -3.46, -3.65, -3.78], "images_eV": [-2.15, -1.72, -0.48, 0.43, 0.94, 1.42, 1.1, 1.08, 1.43, 1.17, 0.43, 0.09, 0.0], "images_cell_moment_muB": [1.0, 1.0, 1.0, 1.0, 1.0, 1.0, 1.0, 1.0, 1.0, 1.0, 1.0, 1.0, 1.0], "its_dips_relaxed": [{"minimum_eV": 0.94, "height_A": -2.53, "nearest_neighbours_A": {"Se": [2.17], "W": [2.55]}}]}, {"minimum_eV": 0.0, "height_A": -3.78, "nearest_neighbours_A": {"Se": [2.18]}}], "higher_paths_tops_eV": [2.17]}, "structures": {"about": "Cartesian positions in Å, from r²SCAN+rVV10, of the guest and then of 24 of the sheet's atoms about its way.", "cell": [[14.869, 8.585, 0.0], [-14.869, 8.585, 0.0], [0.0, 0.0, 17.0]], "empty": ["W 3.30 1.91 0.00", "Se -3.30 3.82 1.66", "Se -3.30 3.82 -1.66", "W 0.00 1.91 0.00", "Se 1.65 0.95 1.66", "Se 1.65 0.95 -1.66", "W -1.65 4.77 0.00", "Se 0.00 3.82 1.66", "Se 0.00 3.82 -1.66", "W 1.65 4.77 0.00", "W 0.00 -3.82 0.00", "W -1.65 -0.95 0.00", "Se 0.00 -1.91 1.66", "Se 0.00 -1.91 -1.66", "W 1.65 -0.95 0.00", "Se 3.30 -1.91 1.66", "W -4.96 -0.95 0.00", "Se -3.30 -1.91 1.66", "Se -3.30 -1.91 -1.66", "Se -4.96 0.95 1.66", "Se -4.96 0.95 -1.66", "W -3.30 1.91 0.00", "Se -1.65 0.95 1.66", "Se -1.65 0.95 -1.66"], "landing_from_above": ["P -1.59 0.98 3.78", "W 3.31 1.90 0.00", "Se -3.31 3.82 1.67", "Se -3.31 3.83 -1.68", "W 0.04 1.93 0.00", "Se 1.66 0.95 1.67", "Se 1.66 0.95 -1.67", "W -1.66 4.76 0.00", "Se 0.00 3.82 1.68", "Se 0.00 3.82 -1.67", "W 1.65 4.78 0.00", "W 0.01 -3.81 0.00", "W -1.64 -1.01 -0.02", "Se -0.01 -1.91 1.67", "Se 0.01 -1.92 -1.69", "W 1.64 -0.95 0.00", "Se 3.30 -1.91 1.66", "W -4.95 -0.95 0.00", "Se -3.30 -1.91 1.66", "Se -3.32 -1.92 -1.68", "Se -4.96 0.96 1.66", "Se -4.97 0.95 -1.68", "W -3.34 1.94 -0.02", "Se -1.66 0.94 1.60", "Se -1.65 0.96 -1.63"], "top_of_the_path": ["P -1.66 1.29 -0.01", "W 3.42 1.86 -0.15", "Se -3.30 4.06 1.91", "Se -3.36 3.71 -1.45", "W 0.39 2.08 -0.55", "Se 1.64 1.01 1.41", "Se 1.96 0.82 -1.95", "W -1.65 4.78 0.00", "Se 0.06 3.70 1.45", "Se -0.01 4.06 -1.91", "W 1.66 4.82 -0.14", "W 0.03 -3.86 -0.01", "W -1.65 -1.00 0.00", "Se 0.04 -1.89 1.60", "Se -0.03 -1.98 -1.70", "W 1.68 -0.97 -0.13", "Se 3.29 -1.88 1.60", "W -4.98 -0.97 0.12", "Se -3.27 -1.97 1.69", "Se -3.34 -1.89 -1.61", "Se -5.26 0.82 1.95", "Se -4.94 1.01 -1.41", "W -3.70 2.08 0.55", "Se -2.04 0.94 2.26", "Se -1.26 0.94 -2.27"]}, "run_times": ["r²SCAN+rVV10 relaxations of the perfect sheet's unit in VASP, at eight lattice constants (3 atoms): 619 s on 32 vCPUs (AMD EPYC).", "r²SCAN+rVV10 relaxation in VASP, with any trials of other spin states, 18 runs (81 to 82 atoms): 376 to 16,732 s each on 32 vCPUs (AMD EPYC, Intel Xeon).", "a search for resting places and paths, by the learned potential PET-MAD-S 1.6 (82 atoms): 1,227 s on 8 vCPUs (Intel Xeon).", "r²SCAN+rVV10 relaxation of one image across its path, in VASP, 72 runs (82 atoms): 1,611 to 10,948 s each on 16 vCPUs (AMD EPYC, Intel Xeon).", "r²SCAN+rVV10 search for a saddle in VASP, which didn't settle, 2 runs (82 atoms): 25,315 to 25,726 s each on 32 vCPUs (AMD EPYC).", "r²SCAN+rVV10 search for a saddle in VASP, with the guest's vibrations and any trials of other spin states there, 8 runs (82 atoms): 3,841 to 12,425 s each on 32 vCPUs (AMD EPYC, Intel Xeon).", "r²SCAN+rVV10 search for the lowest crossing of two spin states, in VASP (82 atoms): 18,237 s on 32 vCPUs (AMD EPYC).", "single points in VASP, with any trials of other spin states, by r²SCAN+rVV10, rev-vdW-DF2, RPBE+D3(0), 4 runs (1 to 82 atoms): 775 to 17,541 s each on 16 vCPUs (AMD EPYC, Intel Xeon).", "single points in VASP, with any trials of other spin states, by r²SCAN+rVV10, HSE06+D3(BJ), 3 runs (81 to 82 atoms): 2,302 to 12,717 s each on 32 vCPUs (AMD EPYC).", "single points in VASP, with any trials of other spin states, by r²SCAN+rVV10 (81 atoms): 5,809 s on 16 vCPUs (AMD EPYC).", "the guest's vibrations by finite differences, in r²SCAN+rVV10, in VASP (82 atoms): 5,577 s on 16 vCPUs (Intel Xeon).", "single points of the free guest in VASP, with no result as it ran out of memory: 418 s on 8 vCPUs (AMD EPYC).", "single points in VASP, with any trials of other spin states, by r²SCAN+rVV10, HSE06+D3(BJ) (1 atoms): 514 s on 8 vCPUs (AMD EPYC).", "single points in VASP, with any trials of other spin states, by r²SCAN+rVV10 (1 atoms): 112 s on 8 vCPUs (AMD EPYC)."]}